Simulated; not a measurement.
{"formula": "LaMgPt2Ge2", "space_group": "P-3m1", "property": "plasma frequency and Fermi velocity", "method": {"name": "r²SCAN", "program": "The DFT code and BoltzTraP2 26.3.1", "known_error": "In our tests on 28 metals, its plasma frequencies missed the measured ones by 13% in the median and were mostly too high, most of all in the magnets Fe and FeSn, at 1.7 and 2.6 times the measured."}, "notes": ["BoltzTraP2 interpolated the bands from 211 irreducible k-points. The sums over the Fermi surface are at 300 K, without spin–orbit coupling. The plasma frequency is Drude's, unscreened. All electrons are taken to have one mean free path λ, which isn't calculated. Correlations that make electrons heavier are left out."], "values": {"plasma_frequency_eV": 5.14, "rms_fermi_velocity_1e5_m_per_s": 6.58, "resistivity_times_mean_free_path_1e-16_ohm_m2": 12.8, "lowest_plasma_frequency_eV": 3.66, "highest_plasma_frequency_eV": 5.73, "resistivity_times_mean_free_path_along_best_axis_1e-16_ohm_m2": 10.6, "resistivity_times_mean_free_path_along_worst_axis_1e-16_ohm_m2": 21.2}, "structure": {"cell": {"a": 4.355, "c": 7.127}, "sites": [["La", "1a", 0, 0, 0], ["Mg", "1b", 0, 0, 0.5], ["Pt", "2d", "1/3", "2/3", 0.3122], ["Ge", "2d", "1/3", "2/3", 0.7071]], "relaxed_in": "r²SCAN", "starting_structure": "a calculated one from the Alexandria database"}, "ground_state": {"method": "r²SCAN", "program": "dft", "energy_above_hull_meV_per_atom": 26, "magnetic_order": "none"}, "notes_on_the_results": {"notes": ["The plasma frequency is 5.73 eV in the ab plane and 3.66 along c, with a root mean square of 5.14. On their own k-mesh, these sums have 0.45 states per eV and atom at the Fermi level.", "The resistivity times λ is 10.6 × 10⁻¹⁶ Ω m² in the ab plane and 21.2 along c, with a harmonic mean of 12.8."]}, "run_times": {"this_property": ["r²SCAN single point with band energies, 2 runs (6 atoms, 450 k-points): 12 s (bands at 82 k-points) and 18 s (bands at 211 k-points) on 4 vCPUs (AMD EPYC).", "r²SCAN single point with band energies (6 atoms, 450 k-points, bands at 320 k-points): 12 s on 16 vCPUs (AMD EPYC).", "BoltzTraP2, band interpolation and Boltzmann transport, 2 runs (6 atoms, 5 bands): 10 s (211 irreducible k-points) and 11 s (82 irreducible k-points) on 4 vCPUs (Intel Xeon).", "Together these used 6.6 vCPU-minutes."]}}